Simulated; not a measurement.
{"formula": "Bi2CuSbS5", "space_group": "Cmc2_1", "property": "relaxed structure and formation energy", "method": {"name": "r²SCAN", "program": "dft", "known_error": "On compounds other than oxides and halides in our tests, it missed measured formation enthalpies by 0.06 eV per atom and volumes by 1.6% on average. Its competing phases and elements may have used one too. Put on one zero, their energies agreed within 0.13 meV per atom in nine of ten, but about one magnetic run in fifty ended in another state."}, "notes": ["A learned potential took the relaxation's first steps, and DFT finished it. No distortion of lower symmetry was looked for, except any that an order of spins or orbitals brings, so the crystal may be unstable against one.", "The values with spin–orbit coupling rest on a further run, with no atom moved. All the others leave it out. In our tests on four compounds of Pb, formation energies lay 0.12 eV per atom below measured enthalpies on average without the coupling, and 0.03 below with it.", "The hull is built from a list of measured and predicted phases of these elements, in the same method. Most of those were relaxed by a learned potential and then loosely by DFT, which in a few left the potential's cell as it was.", "In our tests the cohesive energies of 22 transition metals missed by 0.4 eV per atom on average, and a compound carries its elements' errors in proportion.", "Without spin–orbit coupling, which lowers free atoms of Tl, Pb, Bi and Po, the cohesive energy is too high.", "A label such as Bi1 counts that element's sites, in the structure's order.", "Our list of phases has no other structure of this formula, so none was compared.", "Its two gaps alone don't show whether spin–orbit coupling has inverted the bands.", "r²SCAN puts Cu's and Ag's filled d levels too high, so such a compound's gap is typically 0.6 to 1.1 eV too narrow, and can close.", "With spin–orbit coupling a gap in r²SCAN is usually too narrow, unless the bands are inverted, so it needn't be nearer the real one than the gap without."], "values": {"formation_energy_eV_per_atom": -0.318, "energy_above_hull_meV_per_atom": 64, "cohesive_energy_eV_per_atom": 3.18, "band_gap_eV": 0.75, "gap_is_direct": true, "least_direct_gap_eV": 0.75, "density_g_per_cm3": 5.98, "volume_Å3_per_atom": 23.55, "magnetic_order": "none", "formation_energy_with_spin_orbit_eV_per_atom": -0.255, "band_gap_with_spin_orbit_eV": 0.38, "least_direct_gap_with_spin_orbit_eV": 0.38, "dimensions_of_bonding": 3, "is_polar": true, "nearest_neighbours_Å": {"Cu–S": 2.3, "Sb–S": 2.52, "Bi–S": 2.63}, "neighbours": {"Bi1 and Bi2": "5 S at 2.63 to 3.00 Å [more S from 3.47 Å]", "Cu": "4 S (1 at 2.30, 2 at 2.35 and 1 at 2.37 Å) [CuS₄ tetrahedron, angles 95 to 113°]", "Sb": "6 S (3 at 2.52 to 2.55 and 3 at 3.03 to 3.27 Å)", "S1": "2 Cu at 2.35 Å (112° apart), 2 Bi at 2.63 and 2.77 Å and 1 Sb at 3.27 Å", "S2": "2 Bi at 2.66 Å (94° apart) and 2 Sb at 3.03 Å", "S3": "1 Cu at 2.37 Å and 2 Sb at 2.55 Å", "S4": "1 Sb at 2.52 Å and 2 Bi at 2.88 Å", "S5": "1 Cu at 2.30 Å and 4 Bi (2 at 2.80 and 2 at 3.00 Å)"}, "shortest_distances_of_other_pairs_Å": {"Cu–Sb": 3.47, "Bi–Sb": 3.69, "Bi–Bi": 3.72, "Cu–Cu": 3.9, "Sb–Sb": 3.9}, "lowest_mixture_of_other_formulas": [{"formula": "Bi2S3", "space_group": "Pnma", "share_of_atoms": 0.556, "formation_energy_eV_per_atom": -0.427, "structure_is_from": "the Materials Project"}, {"formula": "Cu9Sb4S12", "space_group": "R3", "share_of_atoms": 0.309, "formation_energy_eV_per_atom": -0.347, "structure_is_by_analogy": true}, {"formula": "Sb2S3", "space_group": "Pnma", "share_of_atoms": 0.123, "formation_energy_eV_per_atom": -0.304, "structure_is_from": "the Materials Project"}, {"formula": "Sb", "share_of_atoms": 0.012}], "energy_above_that_mixture_meV_per_atom": 64}, "structure": {"cell": {"a": 3.904, "b": 17.755, "c": 12.23}, "sites": [["Bi", "4a", 0, 0.084, 0], ["Bi", "4a", 0, 0.112, 0.3926], ["Cu", "4a", 0, 0.4278, 0.1997], ["Sb", "4a", 0, 0.229, 0.6421], ["S", "4a", 0, 0.0474, 0.5988], ["S", "4a", 0, 0.2962, 0.9566], ["S", "4a", 0, 0.3029, 0.2682], ["S", "4a", 0, 0.3702, 0.6598], ["S", "4a", 0, 0.4844, 0.3692]], "relaxed_in": "r²SCAN", "before_relaxation": {"source": "a calculated one from the Alexandria database", "space_group": "Cmc2_1", "cell": {"a": 3.918, "b": 17.78, "c": 12.329}, "sites": [["Bi", "4a", 0, 0.0845, 0], ["Bi", "4a", 0, 0.1118, 0.3908], ["Cu", "4a", 0, 0.4275, 0.1994], ["Sb", "4a", 0, 0.2262, 0.639], ["S", "4a", 0, 0.0487, 0.5977], ["S", "4a", 0, 0.2944, 0.9566], ["S", "4a", 0, 0.3026, 0.2681], ["S", "4a", 0, 0.37, 0.6556], ["S", "4a", 0, 0.486, 0.3673]]}}, "notes_on_the_results": {"notes": ["Through its 5 S, Bi1 shares a face with 1 Bi, edges with 2 Bi, and corners with 2 Bi (Bi–S–Bi 137°), 4 Cu and 3 Sb. Through its 5 S, Bi2 shares faces with 1 Bi and 1 Sb, edges with 2 Bi, and corners with 2 Bi (Bi–S–Bi 137°), 4 Cu and 2 Sb. Through its 4 S, Cu shares edges with 2 Sb, and corners with 8 Bi and 2 Cu (Cu–S–Cu 112°). Through its 6 S, Sb shares a face with 1 Bi, edges with 2 Cu and 2 Sb, and corners with 5 Bi.", "The formation energy is relative to rhombohedral Bi, fcc Cu, rhombohedral Sb and orthorhombic S₈.", "No moments survive from a start with parallel spins.", "The band gap is direct, at Γ."]}, "run_times": {"relaxation_and_ground_state": ["The learned potential PET-MAD, first guess at the structure, which DFT may not use (18 atoms): 17 s on 4 vCPUs (AMD EPYC).", "r²SCAN single point, 3 runs (18 atoms): from 27 s (40 k-points) to 41 s (120 k-points) on 4 vCPUs (AMD EPYC), summing to 1.8 min.", "r²SCAN single point (18 atoms, 160 k-points): 22 s on 16 vCPUs (AMD EPYC).", "r²SCAN relaxation (18 atoms, 81 k-points, 8 steps): 27 s on 16 vCPUs (AMD EPYC).", "r²SCAN single point with band energies, 2 runs (18 atoms, 81 k-points): 16 s (bands at 17 k-points) and 32 s (bands at 86 k-points) on 16 vCPUs (AMD EPYC).", "r²SCAN+SOC single point with band energies, 2 runs (18 atoms, 40 k-points): 32 s (bands at 11 k-points) and 33 s (with a search for the band edges over many further k-points) on 16 vCPUs (AMD EPYC).", "Together these used 51 vCPU-minutes."]}}